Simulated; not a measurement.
{"formula": "Tl2PbNpS4", "space_group": "P2/m", "property": "refractive index and optical absorption", "method": {"name": "r²SCAN+rVV10 by independent particles, moved to HSE06's gap, without excitons, local fields, phonons or spin–orbit coupling", "program": "dft", "known_error": "We have no test on magnets, and in our tests on 54 other crystals with direct gaps over 1.2 eV, it missed the refractive index measured below the gap by 3% on average."}, "notes": ["Spin–orbit coupling, which is left out, splits a partly filled f shell, and may change the gap and this spectrum markedly.", "The onsets share the error of HSE06's gap. We have no test on such magnets, and in our tests on four magnetic dioxides of actinides HSE06 missed the measured gap by 0.3 eV on average.", "The remaining notes are on the crystal's structure and ground state.", "A partly filled 5f shell has several states in r²SCAN, and a calculation can end in one that is up to 0.1 eV per atom above the lowest, with another gap and another ranking of the magnetic orders.", "The ground state's moments on neptunium are the spins alone, without the orbital moments that spin–orbit coupling brings. The real moments on neptunium, and their order, may be quite different, or they may vanish.", "r²SCAN puts the filled 5f levels of neptunium too high and the empty ones too low, so the real gap may be much wider than r²SCAN's.", "r²SCAN+rVV10 can choose the wrong magnetic order, or give one to a crystal that really has none."], "caution": "Some of these results are doubtful; see the notes after them.", "values": {"refractive_index_at_long_wavelengths": 2.85, "electronic_permittivity": 8.11, "refractive_index_at_589_nm": 3.15, "refractive_index_at_589_nm_by_polarisation": {"at 33° from c": 3.07, "along b": 3.16, "at 15° from a": 3.21}, "birefringence_at_long_wavelengths": 0.061, "birefringence_at_589_nm": 0.138, "abbe_number": null, "onset_of_direct_absorption_at_1_per_μm_eV": 1.79, "onset_above_band_gap_eV": 0.6, "onset_of_direct_absorption_at_10_per_μm_eV": 2.86, "direct_absorption_at_589_nm_per_μm": 3.8, "efficiency_of_an_ideal_solar_cell_0.5_μm_thick_by_direct_absorption_percent": 16.6}, "structure": {"cell": {"a": 7.217, "b": 4.11, "c": 7.683, "beta": 107.52}, "sites": [["Tl", "1a", 0, 0, 0], ["Tl", "1e", 0.5, 0.5, 0], ["Pb", "1f", 0, 0.5, 0.5], ["Np", "1g", 0.5, 0, 0.5], ["S", "2m", 0.2649, 0, 0.7081], ["S", "2n", 0.2851, 0.5, 0.297]], "relaxed_in": "r²SCAN+rVV10", "starting_structure": "a calculated one from the Alexandria database"}, "ground_state": {"method": "r²SCAN+rVV10", "program": "dft", "energy_above_hull_meV_per_atom": 9, "magnetic_order": "antiferromagnetic"}, "notes_on_the_results": {"notes": ["Every transition is moved up by 0.67 eV, which makes the least direct gap 1.42 eV, as in HSE06. The band gap in HSE06 is 1.18 eV, and without phonons nothing is absorbed between the two.", "The transition across r²SCAN+rVV10's least direct gap is forbidden or nearly so: its Kane energy 2|p|²/m is under 0.01 eV. The first transition at that point whose mean Kane energy is 1 eV or more lies 1.84 eV higher.", "Direct absorption that is under 1 per μm, but can still matter in a thick piece, begins at the least direct gap of 1.42 eV.", "The polarisations' onsets lie close together: their spread, from where one reaches 1 per μm to where all do, is 0.04 eV.", "Up to 8 eV, the mean ε₂, smoothed by 0.1 eV, has a peak of 17 at 4.9 eV.", "Light of 589 nm lies above the direct gap, so the index there is the real part of a complex one, which we haven't tested and which can change fast with the wavelength. The mean index rises by 0.1051 from 656 to 486 nm, for an Abbe number of 20.4, which doesn't count, since the crystal absorbs at or near those wavelengths.", "Sunlight (AM1.5G) offers 40.8 mA/cm² above the band gap of 1.18 eV, of which a film 500 nm thick on a mirror, with no reflection at its front, absorbs 20.7 by direct transitions. With only the radiative loss of a perfect absorber with that gap, a film's efficiency would be 16.6%.", "In a magnet one shift for all transitions is crude, and those within an ion's own shell, which colour many such crystals, are missing. With Tl, Pb and Np, spin–orbit coupling could lower the edge by anything from almost nothing to about 1.2 eV, and no value from this spectrum is corrected for that. If p, d or f levels of Tl, Pb and Np form a band edge, spin–orbit coupling mixes them, which can brighten a weak or forbidden transition, though not one that parity forbids. r²SCAN+rVV10 misplaces the f levels of Np, so the transitions from or to them are unreliable."]}, "run_times": {"this_property": ["HSE06 single point with band energies, 2 runs (16 atoms, 18 k-points, bands at 8 k-points, spin-polarised): 13 to 19 min each on 16 vCPUs (Intel Xeon).", "PBEsol+U single point, 2 runs (16 atoms, 6 k-points, spin-polarised): 13 to 45 s each on 4 vCPUs (Intel Xeon).", "PBEsol+U search for the lowest filling of the orbitals (16 atoms, 6 k-points, spin-polarised, light settings): 2.7 min on 4 vCPUs (Intel Xeon).", "r²SCAN+rVV10 single point with independent-particle optics, 2 runs (16 atoms, 100 k-points, spin-polarised): 2.6 min (1 k-point for the optics, 49 empty bands) and 36 min (102 empty bands, k·p interpolation between the k-points) on 16 vCPUs (Intel Xeon).", "Together these used 19 vCPU-hours."]}}